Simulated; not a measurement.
{"step": "cod* → cyclo[CH2CH2CHCHCH2CHCHCH]* + H*", "abbreviations": {"cod": "1,5-cyclooctadiene, C8H12"}, "face": "Pt(111)", "about": "Part of a network of reactions for the thermal atomic layer deposition of Pt on itself. The slab was cut from the crystal at rev-vdW-DF2's lattice (a = 3.954 Å), and is 6.8 Å thick, with its lowest 50% of atoms held. In rev-vdW-DF2's tests of this slab with Cl, CO and an adatom, a finer k-mesh than the energies' moved an energy of adsorption by up to 0.02 eV (1.5%), a wider cell (where the site was the same) by 0.03 eV (1.7%), and more held layers by 0.04 eV (2.7%), where the percentages are of those energies' mean size.", "method": "Plane-wave PAW DFT in our DFT code. rev-vdW-DF2 made the structures and vibrations, from starts that learned potentials proposed, and r²SCAN+rVV10, optB88-vdW and RPBE are single points on those structures. optB88-vdW is close kin to rev-vdW-DF2, so their agreement shows little, and RPBE has no dispersion, so it binds large fragments too weakly. A star marks what is adsorbed. Each fragment is alone in its cell on a clean face, where a film that grows is crowded and rough. Energies are electronic, with no zero-point energy unless they say so. The slab is Pt76, with its lowest 38 atoms held, in a cell of 1.29 nm² by 25 Å, with a dipole correction. Its k-mesh is 2×2 shifted for structures and 3×3 shifted for energies, which are extrapolated from a Gaussian smearing of 0.2 eV. Each energy had a search for lower electronic states. rev-vdW-DF2's also tested for a magnet, and the other methods have spin only where it found one. Wavenumbers are with the slab held still, so by the reduced mass the stretch of a bond to one of its atoms is too low, by up to about half where that atom is much the lighter. Reactants and products are each at their lowest found, and apart, from runs that aren't among those timed here. Free molecules and solids were relaxed in rev-vdW-DF2 too, in cells and meshes of their own, and each method has one cutoff for them and the slab. Atoms count as bonded within 1.22 times the sum of their covalent radii plus 0.1 Å, and hollows of different stacking aren't told apart.", "search": "The learned potential PET-MAD began 18 scans and 40 guesses with the bonds half made, and refined the lowest, which it also tried at 24 other places. Another learned potential climbed from 32 copies of the lowest tops. DFT tried 4 of the lowest paths, and a lower one may exist. Moves between sites and conformers are taken to be faster than the step. One calculator jumped between all these structures, which is the likely cause of any warning on its trajectory's energy.", "known_errors": ["Against 15 barriers of small molecules on Ru, Rh, Ir and NiAl, derived from measurements (three are those of functionals that match molecular beams, one of them RPBE), the mean absolute error was 0.41 eV (46% of the mean size) in rev-vdW-DF2, 0.50 (55%) in r²SCAN+rVV10, 0.35 (39%) in optB88-vdW and 0.16 (18%) in RPBE. On average rev-vdW-DF2 put the 7 from the gas 0.56 eV (77%) too low, the 5 splittings on the surface 0.29 eV (31%) too low and the 3 recombinations 0.28 eV (22%) too high. In rev-vdW-DF2, 29 differences between them of over 0.2 eV (0.87 on average) were 58% off, and 86% had the right sign. So rev-vdW-DF2 missed our pass mark (0.2 eV and 25%, with differences under 50% off and 85% right in sign). RPBE met it. Trends between faces are barely tested. No measured case had a halogen, a precursor or a large ligand, or was on Mo or a silicide.", "A random 162 steps were searched again on PET-MAD alone, about three times as hard and from another seed. In rev-vdW-DF2 its top was over 0.1 eV lower (about 14% of a typical barrier) in 24, and that much higher in 11. Only 10 of the lower ones were converged saddles that lead to the products, and those were at most 0.5 eV lower.", "As a test of the program alone, VASP made r²SCAN+rVV10 single points on the same structures for 1099 steps of smaller fragments without spin. Its barriers differed from our DFT code's by a mean 0.004 eV (0.6% of their mean size), and by at most 0.03."], "outcome": "The top is a saddle that was converged on DFT's forces, with a negative curvature along its mode. DFT relaxations from its two sides gave the structures before and after it. Those could stop at 0.05 eV/Å, so either may be a shelf and no true minimum.", "top_above_the_reactants_eV": {"rev-vdW-DF2": 0.67, "r²SCAN+rVV10": 0.72, "optB88-vdW": 0.68, "RPBE": 0.73, "range": "0.06 eV, 9% of their mean size (0.05 eV without RPBE)"}, "top_above_the_free_molecule_eV": {"rev-vdW-DF2": -1.54, "r²SCAN+rVV10": -2.02, "optB88-vdW": -1.47, "RPBE": 0.56, "range": "2.58 eV, 185% of their mean size (0.55 eV without RPBE)", "signs": "differ, but only by RPBE's"}, "reaction_energy_eV": {"rev-vdW-DF2": -0.33, "r²SCAN+rVV10": -0.48, "optB88-vdW": -0.2, "RPBE": -0.11, "range": "0.37 eV, 132% of their mean size (0.28 eV without RPBE)", "signs": "agree"}, "rates": {"about": "By transition-state theory, at kT/h over the highest in free energy of the top and the two sides, with no tunnelling, diffusion or count of equivalent paths. Where two fragments meet, a constant is per site, and is to be multiplied by both coverages. The adsorbate's atoms vibrate harmonically on a rigid slab, with imaginary modes and those under 50 cm⁻¹ raised to that, which understates the entropy of what is loosely bound.", "°C": [200, 300, 400], "forward": {"rev-vdW-DF2_zero_point_change_to_the_top_eV": -0.17, "rev-vdW-DF2_prefactor_over_the_top_at_300_°C_per_s": "8.3e+12", "log10_rate_constant_per_s": {"rev-vdW-DF2": [7.5, 8.5, 9.3], "r²SCAN+rVV10": [7.1, 8.1, 8.9], "optB88-vdW": [7.5, 8.5, 9.2], "RPBE": [6.9, 8.0, 8.8], "range": [0.6, 0.5, 0.5], "range_without_RPBE": [0.4, 0.4, 0.4]}}, "backward": {"rev-vdW-DF2_zero_point_change_to_the_top_eV": -0.02, "rev-vdW-DF2_prefactor_over_the_top_at_300_°C_per_s": "1.1e+13", "log10_rate_constant_per_s": {"rev-vdW-DF2": [2.5, 4.4, 5.7], "r²SCAN+rVV10": [0.4, 2.7, 4.2], "optB88-vdW": [3.8, 5.5, 6.6], "RPBE": [4.3, 5.9, 7.0], "range": [3.9, 3.2, 2.8], "range_without_RPBE": [3.4, 2.8, 2.4]}}, "from_the_gas": {"about": "Of an ideal gas that is trapped at every collision, and then either leaves or takes this step, on 15 sites a nm².", "collisions_per_site_and_s_at_10_Pa": [7800.0, 7100.0, 6500.0], "log10_chance_per_collision": {"rev-vdW-DF2": [0.0, 0.0, 0.0], "r²SCAN+rVV10": [0.0, 0.0, 0.0], "optB88-vdW": [0.0, 0.0, 0.0], "RPBE": [-10.9, -10.1, -9.4], "range": [10.9, 10.1, 9.4], "range_without_RPBE": [0.0, 0.0, 0.0]}}}, "in_rev-vdW-DF2": {"apart": {"cod*": "C to 1 Pt (×4)", "cyclo[CH2CH2CHCHCH2CHCHCH]*": "C to 1 Pt (×5)", "H*": "H to 3 Pt"}, "along_the_path": {"before": {"eV_against_the_top_on_the_structures_mesh": -0.64, "parting_C8–H9_Å": 1.11, "bonded": "C to 1 Pt (×4)"}, "top": {"eV_against_the_top_on_the_structures_mesh": 0.0, "parting_C8–H9_Å": 1.53, "bonded": "C to 1 Pt (×3); H to 1 Pt"}, "after": {"eV_against_the_top_on_the_structures_mesh": -0.19, "parting_C8–H9_Å": 2.45, "bonded": "C to 1 Pt (×3); H to 1 Pt"}}, "at_the_top": {"bonds_to_the_slab_Å": {"C1–Pt(s)": [2.14], "C3–Pt(s)": [2.11], "H9–Pt(s)": [1.66], "C13–Pt(s)": [2.18]}, "own_bonds_Å": {"C1–C3": 1.51, "C3–C5": 1.53, "C5–C8": 1.51, "C8–C11": 1.39, "C11–C13": 1.44, "C13–C15": 1.52, "C1–C18": 1.52, "C15–C18": 1.52}, "bader_charge_e": 0.28, "bader_charges_e": {"C1": -0.04, "C3": -0.05, "C5": 0.04, "C8": -0.05, "C11": -0.01, "C13": -0.05, "C15": 0.05, "C18": 0.05}, "work_function_eV": {"clean": 5.95, "with_it": 4.68}, "d_band_centre_of_the_bonded_atoms_when_clean_eV": -2.18, "largest_move_of_a_slab_atom_Å": 0.24, "wavenumbers_cm-1": "484i 94 97 128 183 229 254 272 309 333 413 417 520 540 592 624 649 713 725 768 788 816 820 860 902 934 985 1005 1010 1046 1047 1128 1147 1188 1197 1224 1250 1271 1299 1309 1325 1349 1354 1367 1384 1386 1408 1423 1557 2760 2862 2879 2884 2900 2906 2934 2956 2965 2996 3023", "structure_Å": "C1 0.00 0.00 2.23; H2 -0.10 -1.09 2.37; C3 -1.38 0.60 2.18; H4 -2.11 -0.21 2.30; C5 -1.82 1.71 3.13; H6 -1.59 1.36 4.16; H7 -2.92 1.74 3.08; C8 -1.35 3.14 3.04; H9 -1.94 3.58 1.69; H10 -2.01 3.84 3.56; C11 -0.08 3.64 2.77; H12 -0.03 4.74 2.77; C13 1.13 3.01 2.29; H14 1.91 3.78 2.21; C15 1.78 1.80 2.93; H16 2.25 2.16 3.87; H17 2.65 1.52 2.28; C18 1.00 0.53 3.24; H19 1.73 -0.26 3.44; H20 0.44 0.68 4.19; Pt(s) 0.75 -0.06 0.23; Pt(s) -1.76 1.03 0.15; Pt(s) -2.14 3.83 0.07; Pt(s) 0.55 2.75 0.21"}}, "notes": ["No barrier was sought between the gas and its adsorbed state."], "run_times": ["a search for a fragment's poses with the learned potential PET-MAD (96 atoms): 947 s on 16 vCPUs (Intel Xeon).", "a search for a step's saddles with the learned potential PET-MAD (96 atoms): 772 s on 16 vCPUs (AMD EPYC).", "rev-vdW-DF2 search for a saddle and its ends in our DFT code, with the learned potential PET-MAD choosing the steps, 2 runs (96 atoms): 1,100 to 1,250 s each on 16 vCPUs (AMD EPYC, Intel Xeon).", "rev-vdW-DF2 relaxation of a slab in our DFT code (76 atoms): 85 s on 16 vCPUs (Intel Xeon).", "rev-vdW-DF2 single point on a slab in our DFT code, with a search for lower electronic states, 3 runs (76 to 96 atoms): 26 to 585 s each on 16 vCPUs (AMD EPYC).", "r²SCAN+rVV10 single point on a slab in our DFT code, with a search for lower electronic states, 2 runs (76 to 96 atoms): 201 to 578 s each on 16 vCPUs (AMD EPYC, Intel Xeon).", "optB88-vdW single point on a slab in our DFT code, with a search for lower electronic states, 2 runs (76 to 96 atoms): 106 to 267 s each on 16 vCPUs (AMD EPYC, Intel Xeon).", "RPBE single point on a slab in our DFT code, with a search for lower electronic states, 2 runs (76 to 96 atoms): 62 to 88 s each on 16 vCPUs (AMD EPYC, Intel Xeon).", "searches for saddles and their ends with a learned potential, and not DFT (96 atoms): 17 s on one shared H100.", "rev-vdW-DF2 force constants of an adsorbate by finite differences in our DFT code, 4 runs (96 atoms): 692 to 1,238 s each on 16 vCPUs (AMD EPYC, Intel Xeon)."]}